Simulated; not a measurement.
{"formula": "C30H34Co2N4O8", "space_group": "P-1", "property": "band gap and magnetic moments under pressure", "method": {"name": "r²SCAN+rVV10, from cells of slightly less and more volume with the shape and atoms relaxed, at 0 K", "program": "dft", "known_error": "In our tests of r²SCAN on nine mostly stiff crystals without moments, the gap's dE/d ln V was on average 1.0 eV from the measured one and its dE/dP 7 meV per GPa, though a soft crystal's error per GPa can be many times that, and those tests say nothing of a magnet's slopes."}, "notes": ["Its molecules, chains or layers are only weakly bound to one another, so the modulus, and any slope per GPa, is rough.", "The remaining notes are on the crystal's structure and ground state.", "Without a U, the gap in r²SCAN+rVV10 of a compound with moments on an open d shell can be several times too narrow.", "r²SCAN+rVV10 can choose the wrong magnetic order, or give one to a crystal that really has none."], "caution": "Some of these results are doubtful; see the notes after them.", "structure": {"cell": {"a": 8.343, "b": 8.37, "c": 10.159, "alpha": 85, "beta": 79, "gamma": 82.57}, "sites": [["N", "2i", 0.2024, 0.3648, 0.1154], ["N", "2i", 0.2374, 0.6351, 0.7624], ["H", "2i", 0.0346, 0.845, 0.4899], ["H", "2i", 0.0557, 0.3175, 0.5501], ["H", "2i", 0.0575, 0.5299, 0.6999], ["H", "2i", 0.0951, 0.1724, 0.9616], ["H", "2i", 0.0864, -0.0279, 0.6766], ["H", "2i", 0.1161, 0.6913, 0.2183], ["H", "2i", 0.1479, 0.134, 0.7463], ["H", "2i", 0.1969, 0.8787, 0.0135], ["H", "2i", 0.2033, 0.8557, 0.2554], ["H", "2i", 0.2306, 0.4369, 0.1805], ["H", "2i", 0.2847, 0.0316, 0.4608], ["H", "2i", 0.2779, 0.3537, 0.9072], ["H", "2i", 0.382, -0.0136, 0.6], ["H", "2i", 0.4055, 0.7486, 0.8334], ["H", "2i", 0.3625, 0.1119, 0.2158], ["H", "2i", 0.4214, 0.4079, -0.0052], ["H", "2i", 0.4796, 0.1612, 0.7871], ["Co", "2i", 0.4301, 0.5371, 0.6257], ["C", "2i", -0.0019, 0.7925, 0.4068], ["C", "2i", 0.002, 0.228, 0.0388], ["C", "2i", 0.0455, 0.3291, 0.1268], ["C", "2i", 0.0817, 0.6069, 0.7729], ["C", "2i", 0.1297, 0.0911, 0.6521], ["C", "2i", 0.1602, 0.8009, 0.9475], ["C", "2i", 0.1487, 0.7471, 0.3016], ["C", "2i", 0.2776, 0.7297, 0.8479], ["C", "2i", 0.2945, 0.0753, 0.5571], ["C", "2i", 0.284, 0.6385, 0.3547], ["C", "2i", 0.3278, 0.326, 0], ["C", "2i", 0.3691, 0.2328, 0.5308], ["C", "2i", 0.4109, 0.1544, 0.0014], ["C", "2i", 0.4213, 0.062, 0.121], ["C", "2i", 0.4895, 0.0902, 0.8804], ["O", "2i", 0.2861, 0.6339, 0.4781], ["O", "2i", 0.3423, 0.3271, 0.6256], ["O", "2i", 0.392, 0.5598, 0.2703], ["O", "2i", 0.456, 0.2618, 0.4174]], "relaxed_in": "r²SCAN+rVV10", "starting_structure": "a measured one from the Crystallography Open Database"}, "values": {"gap_slope_with_pressure_meV_per_GPa": -33.1, "gap_slope_with_log_volume_eV": 0.54, "least_direct_gap_slope_with_log_volume_eV": 0.54, "log_moment_slope_with_log_volume": 0.0, "hydrostatic_bulk_modulus_GPa": 16.2}, "ground_state": {"method": "r²SCAN+rVV10", "program": "dft", "energy_above_hull_meV_per_atom": 143, "band_gap_eV": 1.59, "magnetic_order": "ferromagnetic", "kind_of_order_is_decided_in_this_method": false}, "notes_on_the_results": {"notes": ["With 2% less and more volume (steps of 0.02 in ln V), and the shape and atoms relaxed, in the same magnetic order, the pressure changes by +0.36 and −0.29 GPa, which is a bulk modulus of 16.2 GPa. Each 1% of volume changes a by 0.17%, b by 0.40% and c by 0.50%, and the angles too.", "The r²SCAN+rVV10 gap changes by −10 meV when squeezed and by +11 meV when stretched, so dE/d ln V is 0.54 eV and dE/dP is −33.1 meV per GPa.", "The gap stays direct, so the least direct gap has nearly the same slope.", "The integral of the spin density's size, which is 0.08 μB per atom, changes by +0.01% when squeezed and by −0.01% when stretched, so d ln m/d ln V is 0.00. The net moment doesn't change.", "A slope of under 1 eV in the volume is within the method's error, so even its sign is unsure.", "The remaining notes are on the crystal's structure and ground state.", "The magnetic order is undecided, since the lowest states are too close to rank with confidence."]}, "run_times": {"this_property": ["r²SCAN+rVV10 relaxation in a fixed cell, 11 runs (78 atoms, 72 k-points, spin-polarised): from 87 s (1 step) to 9.5 min (10 steps) on 16 vCPUs, summing to 56 min.", "r²SCAN+rVV10 single point with band energies, 3 runs (78 atoms, 72 k-points, bands at 36 k-points, spin-polarised): 55 to 82 s each on 16 vCPUs (AMD EPYC), summing to 3.5 min.", "Together these used 16 vCPU-hours."]}}